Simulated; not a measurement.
{"formula": "ScMg2Zr4", "space_group": "Cmmm", "property": "Bader charges", "method": {"name": "r²SCAN, with Bader's analysis of the density", "program": "our DFT code", "known_error": "In our tests on over 100 crystals, our DFT code's and VASP's mean charges of an element differed by 0.01 e in the median, and by about 0.3 e at most, in perchlorates, where our DFT code's match a calculation with all the electrons."}, "notes": ["Sites are numbered by element in the order of the structure's list, and are given only where an element's atoms differ by 0.05 e or more.", "A Bader charge is not an oxidation state: in a salt it's usually smaller, and in an alloy it also counts how the atoms share the space.", "Our own script averages the atoms' charges, and gives any maximum of the density on a bond between two like atoms of a non-metal or metalloid to those atoms.", "Electrons between the atoms, as in an electride, count as an atom's unless the density has a maximum there."], "caution": "The crystal's structure or ground state is in some doubt; see the notes after the results.", "structure": {"cell": {"a": 3.12, "b": 34.45, "c": 3.102}, "sites": [["Sc", "2a", 0, 0, 0], ["Mg", "4j", 0, 0.2901, 0.5], ["Zr", "4i", 0, 0.1379, 0], ["Zr", "4j", 0, 0.4277, 0.5]], "relaxed_in": "r²SCAN", "starting_structure": "a calculated one from the Alexandria database"}, "values": {"mean_charges_e": {"Sc": 0.96, "Mg": 0.39, "Zr": -0.43}, "charges_of_unlike_sites_e": {"Zr1": -0.51, "Zr2": -0.36}, "mean_basin_volumes_Å3": {"Sc": 15.9, "Mg": 19.8, "Zr": 27.8}}, "ground_state": {"method": "r²SCAN", "program": "our DFT code", "energy_above_hull_meV_per_atom": 105, "magnetic_order": "ferromagnetic", "kind_of_order_is_decided_in_this_method": false}, "notes_on_the_results": {"notes": ["The remaining notes are on the crystal's structure and ground state.", "The magnetic order is undecided, since the lowest states are too close to rank with confidence. DFT often gives a metal weak moments that the real one lacks, so this one's may not be real."]}, "run_times": {"this_property": ["Our DFT code, r²SCAN single point with Bader charges (7 atoms, 484 k-points, spin-polarised): 28 s on 16 vCPUs (AMD EPYC)."]}}